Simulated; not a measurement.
{"formula": "Ba2CoB6O12", "space_group": "R-3", "property": "refractive index and optical absorption", "method": {"name": "r²SCAN+U by independent particles, moved to HSE06's gap, without excitons, local fields, phonons or spin–orbit coupling", "program": "dft", "known_error": "We have no test on magnets, and in our tests on 54 other crystals with direct gaps over 1.2 eV, it missed the refractive index measured below the gap by 3% on average."}, "notes": ["In a magnet one shift for all transitions is crude, and those within an ion's own shell, which colour many such crystals, are missing.", "The onsets share the error of HSE06's gap. In our tests on 44 magnetic insulators of 3d metals, HSE06 missed the measured gap, mostly an edge of absorption, by 0.7 eV on average, and was usually too wide.", "The remaining notes are on the crystal's structure and ground state.", "In our tests on oxides, the gap in r²SCAN with a U missed measured ones by 0.5 eV on average, and was about as often too wide as too narrow.", "r²SCAN+U can choose the wrong magnetic order, or give one to a crystal that really has none."], "caution": "The crystal's structure or ground state is in some doubt; see the notes after the results.", "values": {"refractive_index_at_long_wavelengths": 1.7, "electronic_permittivity": 2.89, "refractive_index_at_589_nm": 1.72, "refractive_index_at_589_nm_by_polarisation": {"across c": 1.74, "along c": 1.66}, "birefringence_at_long_wavelengths": 0.085, "birefringence_at_589_nm": 0.089, "abbe_number": 65, "onset_of_direct_absorption_at_1_per_μm_eV": 6.15, "onset_above_band_gap_eV": 1.22, "onset_of_direct_absorption_at_10_per_μm_eV": 7.57, "direct_absorption_at_589_nm_per_μm": 0, "efficiency_of_an_ideal_solar_cell_0.5_μm_thick_by_direct_absorption_percent": 0.0}, "structure": {"cell": {"a": 7.083, "c": 16.633}, "sites": [["Ba", "6c", 0, 0, 0.2105], ["Co", "3a", 0, 0, 0], ["B", "18f", 0.0551, 0.2238, 0.5888], ["O", "18f", 0.0031, 0.7644, 0.0802], ["O", "18f", 0.0522, 0.2149, 0.4107]], "relaxed_in": "r²SCAN+U (U = 2.3 eV on Co)", "starting_structure": "a measured one from the Crystallography Open Database"}, "ground_state": {"method": "r²SCAN+U", "program": "dft", "energy_above_hull_meV_per_atom": 2, "magnetic_order": "ferromagnetic", "kind_of_order_is_decided_in_this_method": false}, "notes_on_the_results": {"notes": ["Every transition is moved up by 1.05 eV, which makes the least direct gap 4.94 eV, as in HSE06. That is also its band gap.", "The transition across r²SCAN+U's least direct gap, at Γ, is forbidden or nearly so: its Kane energy 2|p|²/m is under 0.01 eV. The first transition at that point whose mean Kane energy is 1 eV or more lies 2.68 eV higher.", "Direct absorption that is under 1 per μm, but can still matter in a thick piece, begins at the least direct gap of 4.94 eV.", "Some polarisation reaches 1 per μm at 6.13 eV, and at 6.37 eV all of them do, a spread of 0.24 eV. By axis, it is first reached at 6.16 eV across c and 6.15 eV along c.", "Up to 12 eV, the mean ε₂, smoothed, has a peak of 3.5 at 10.2 eV.", "The remaining notes are on the crystal's structure and ground state.", "The magnetic order is undecided, since the lowest states are too close to rank with confidence.", "The gap depends on the order: in r²SCAN+U and on the same k-points, another state, with opposed spins and no net moment, has a gap that is 0.07 eV wider."]}, "run_times": {"this_property": ["HSE06 single point with band energies (21 atoms, 3×3×3 k-mesh, bands at 2 k-points, spin-polarised): 2.4 min on 16 vCPUs (AMD EPYC).", "r²SCAN+U single point with independent-particle optics, 2 runs (21 atoms, 180 k-points, spin-polarised): 58 s (1 k-point for the optics, 49 empty bands) and 50 min (71 empty bands) on 16 vCPUs.", "Together these used 14 vCPU-hours."]}}